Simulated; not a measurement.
{"formula": "C20H18Cr", "space_group": "P2_1/c", "property": "electric field gradients and quadrupole couplings", "method": {"name": "r²SCAN+rVV10", "program": "dft", "known_error": "In our tests on 74 crystals, none a known magnet or with a U, 83 quadrupole couplings lay typically 10% from the measured ones, but small ones can be far off, and in four salts with nearly degenerate d orbitals Fe's Mössbauer splittings were mostly 1.6 to 3 times too large."}, "notes": ["The gradients are for atoms at rest. Vzz is the tensor's principal value of largest size. A coupling is the size of eQVzz/h, for the isotope's tabulated quadrupole moment Q (Stone, IAEA, INDC(NDS)-0833, 2021). A site's number counts its element's sites in the structure's order.", "The gradients are those of the magnetic state, whose order, uneven filling of the orbitals or slight distortion can give a site a gradient or an asymmetry that the structure's symmetry forbids. Where it makes a site's atoms differ, the largest is given. An NQR line leaves out the hyperfine field of that order, which would split it.", "Our tests had no ²H. Where water or a CH₃, NH₃ or NH₄ group turns, a measured coupling is an average, and can be far smaller.", "The remaining notes are on the crystal's structure and ground state.", "Without a U, the gap in r²SCAN+rVV10 of a compound with moments on an open d shell can be several times too narrow.", "r²SCAN+rVV10 can choose the wrong magnetic order, or give one to a crystal that really has none."], "values": {"sites": {"Cr": {"Vzz_1e21_V_per_m2": -4.43, "asymmetry": 0.39, "Vzz_axis": "at 14° to its shortest bond (to C)", "isotope": "53Cr", "quadrupole_coupling_size_MHz": 16.1, "highest_NQR_line_MHz": 8.24}, "C1": {"Vzz_1e21_V_per_m2": 1.08, "asymmetry": 0.52}, "C2": {"Vzz_1e21_V_per_m2": 2.54, "asymmetry": 0.3}, "C3": {"Vzz_1e21_V_per_m2": 2.44, "asymmetry": 0.27}, "C4": {"Vzz_1e21_V_per_m2": 1.18, "asymmetry": 0.54}, "C5": {"Vzz_1e21_V_per_m2": 2.36, "asymmetry": 0.24}, "C6": {"Vzz_1e21_V_per_m2": 2.47, "asymmetry": 0.07}, "C7": {"Vzz_1e21_V_per_m2": 2.11, "asymmetry": 0.33}, "C8": {"Vzz_1e21_V_per_m2": 2.44, "asymmetry": 0.23}, "C9": {"Vzz_1e21_V_per_m2": 0.76, "asymmetry": 0.44}, "C10": {"Vzz_1e21_V_per_m2": 2.47, "asymmetry": 0.16}, "H1": {"Vzz_1e21_V_per_m2": 2.97, "asymmetry": 0.08, "isotope": "2H", "quadrupole_coupling_size_MHz": 0.205, "highest_NQR_line_MHz": 0.158}, "H2": {"Vzz_1e21_V_per_m2": 2.86, "asymmetry": 0.07, "isotope": "2H", "quadrupole_coupling_size_MHz": 0.198, "highest_NQR_line_MHz": 0.152}, "H3": {"Vzz_1e21_V_per_m2": 2.89, "asymmetry": 0.08, "isotope": "2H", "quadrupole_coupling_size_MHz": 0.2, "highest_NQR_line_MHz": 0.154}, "H4": {"Vzz_1e21_V_per_m2": 2.93, "asymmetry": 0.07, "isotope": "2H", "quadrupole_coupling_size_MHz": 0.203, "highest_NQR_line_MHz": 0.156}, "H5": {"Vzz_1e21_V_per_m2": 2.81, "asymmetry": 0.04, "isotope": "2H", "quadrupole_coupling_size_MHz": 0.194, "highest_NQR_line_MHz": 0.147}, "H6": {"Vzz_1e21_V_per_m2": 2.79, "asymmetry": 0.03, "isotope": "2H", "quadrupole_coupling_size_MHz": 0.193, "highest_NQR_line_MHz": 0.146}, "H7": {"Vzz_1e21_V_per_m2": 2.94, "asymmetry": 0.07, "isotope": "2H", "quadrupole_coupling_size_MHz": 0.203, "highest_NQR_line_MHz": 0.156}, "H8": {"Vzz_1e21_V_per_m2": 2.78, "asymmetry": 0.03, "isotope": "2H", "quadrupole_coupling_size_MHz": 0.192, "highest_NQR_line_MHz": 0.145}, "H9": {"Vzz_1e21_V_per_m2": 2.89, "asymmetry": 0.08, "isotope": "2H", "quadrupole_coupling_size_MHz": 0.2, "highest_NQR_line_MHz": 0.154}}}, "structure": {"cell": {"a": 8.591, "b": 7.642, "c": 11.533, "beta": 99.44}, "sites": [["Cr", "2a", 0, 0, 0], ["C", "4e", 0.0438, 0.2139, 0.4907], ["C", "4e", 0.0527, 0.6445, 0.6844], ["C", "4e", 0.095, 0.7371, 0.097], ["C", "4e", 0.1112, 0.0989, 0.8506], ["C", "4e", 0.1683, 0.5886, 0.7776], ["C", "4e", 0.1714, 0.1956, 0.9534], ["C", "4e", 0.2508, 0.675, 0.1073], ["C", "4e", 0.3202, 0.6537, 0.7859], ["C", "4e", 0.3371, 0.1944, 0.0174], ["C", "4e", 0.3612, 0.7287, 0.2022], ["H", "4e", 0.0534, 0.1329, 0.5683], ["H", "4e", 0.1386, 0.4954, 0.8413], ["H", "4e", 0.179, 0.0128, 0.8033], ["H", "4e", 0.2833, 0.5865, 0.0418], ["H", "4e", 0.3421, 0.2453, 0.1063], ["H", "4e", 0.3872, 0.0627, 0.0237], ["H", "4e", 0.4096, 0.6135, 0.8585], ["H", "4e", 0.4133, 0.2246, 0.472], ["H", "4e", 0.4809, 0.6787, 0.2126]], "relaxed_in": "r²SCAN+rVV10", "starting_structure": "a measured one from the Crystallography Open Database"}, "ground_state": {"method": "r²SCAN+rVV10", "program": "dft", "energy_above_hull_meV_per_atom": 157, "magnetic_order": "antiferromagnetic"}, "notes_on_the_results": {"notes": ["By Löwdin's projections, Cr's d orbitals hold 4.70 electrons, and dxy + dx²−y² − (dxz + dyz)/2 − dz² is −0.07, with z along the axis of Vzz. These counts move charge from anions to cations, so they compare only between sites with like neighbours, and to about 0.03 electron. A positive imbalance makes Vzz more positive, but uneven p orbitals, which aren't counted, often outweigh it.", "The remaining notes are on the crystal's structure and ground state.", "Its volume ends 5% smaller than in the measured structure from which it began. The calculation leaves out thermal and zero-point expansion."]}, "run_times": {"this_property": ["r²SCAN+rVV10 single point with electric field gradients (78 atoms, 60 k-points, spin-polarised): 3.9 min on 16 vCPUs (Intel Xeon).", "r²SCAN+rVV10 single point (78 atoms, 60 k-points, spin-polarised): 2.4 min on 16 vCPUs (Intel Xeon).", "Together these used 1.7 vCPU-hours."]}}